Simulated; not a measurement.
{"material": "amorphous SiO₂/largely crystalline HfO₂ with an oxide layer of 50% Li and 50% Lu", "family": "dipole layers between amorphous silica and largely crystalline hafnia", "design": {"dopant": "Li", "codopant": "Lu", "share": 50}, "added_cations_1e14_per_cm2": {"Li": 3.63, "Lu": 3.63}, "method": "Learned potentials made this structure. NEP89 quenched the two films, and PET-MAD relaxed them, and then, with every mass set to 25 u, melted the middle of the stack at 5000 K, held it at 3200 K for 4.5 ps, cooled it to 1400 K in 9 ps and then to 100 K, and relaxed it. r²SCAN at 500 eV (PAW, Γ point, dipole correction) then relaxed it for up to 12 steps, towards 0.12 eV/Å. Atoms tagged 0 stayed where the potentials put them, and those tagged 2 moved as one body. The undoped stacks' and crystalline oxides' values were calculated beforehand in the DFT code, with the same PAW files. A threshold shift is the vacuum step of a blank, which is the same stack with a layer of HfO₂, less this stack's.", "check_against_measurements": "This method missed its check: for six elements, differences between mean shifts were 0.32 V off, where 0.25 was allowed and predicting no change gives 0.44. That supports a large change's direction, and not its size. The other quantities are unchecked. No measured shift was compared for Li. No measured shift was compared for Lu.", "limits": "There is no silicon channel, gate metal or fixed charge, and the layer was put at the interface by hand. The potentials have no explicit long-range electrostatics. PET-MAD's energies favour large dipoles more than r²SCAN's do, so it probably exaggerates differences between layers. The slab's free faces can set its gap. The melt's height is fixed by an assumed volume for each oxide, which the added thickness mostly repeats.", "note": "This is one small glass. Its step scatters from glass to glass by 0.6 to 1.2 V, depending on the layer, so only the mean of many is a prediction. A state's shares are as the DFT code divides it among the atoms, and another division would give other shares.", "zero_of_the_shifts": "The blank only adds HfO₂ to HfO₂, which should shift nothing, yet its vacuum step lies 0.26 ± 0.05 V from that of the stack with no layer, for an unknown cause. So the zero of these shifts is unsure by about that much, and those from the blank were mostly more negative than the measured ones.", "threshold_shift_of_all_cells_V": {"mean": -0.632, "standard_error": 0.084, "cells": 128, "mean_from_the_stack_with_no_layer": -0.367}, "r2SCAN": {"vacuum_step_hafnia_less_silica_eV": -0.72, "slab_gap_eV": 4.272, "highest_filled_state_shares": {"O": 0.89, "Si": 0.0, "Hf": 0.04, "Lu": 0.07, "Li": 0.0}, "lowest_empty_state_shares": {"O": 0.39, "Si": 0.0, "Hf": 0.6, "Lu": 0.0, "Li": 0.0}, "threshold_shift_V": -0.245, "largest_force_left_eV_per_angstrom": 0.119, "dopants": {"Li": {"effective_coordination_number": 3.19, "oxygen_bond_angstrom": 1.981, "share_of_its_oxygens_on_Si": 0.77, "share_of_its_oxygens_on_Hf": 0.46}, "Lu": {"effective_coordination_number": 5.11, "oxygen_bond_angstrom": 2.191, "share_of_its_oxygens_on_Si": 0.64, "share_of_its_oxygens_on_Hf": 0.68}}, "Si_O_Si_bridges": 38, "oxygens_on_one_Si": 20, "O_O_bonds": 0}, "HSE06_on_that_structure": {"vacuum_step_hafnia_less_silica_eV": -0.824, "slab_gap_eV": 5.338}, "structure_from_the_learned_potentials": {"cell_angstrom": [10.5, 10.5, 28.0], "elements": "O Si Si Si O O O Si O O O O O O O Si O O Si Si O O Si O O Si O O Si O Si O Si O Si O O O Si O O O O O Si Si O O O Si O O O O Si O O Si O O O O O Si O Si O Si Si Si O O O O Hf O O O Hf Hf O Hf O Hf Hf O O Hf O O O O Hf O O O O Hf Hf O O O Hf O O Hf O O O O Hf O Hf Hf O O Hf Hf Hf O O O O O O O O O Hf O O Hf Hf Hf Hf O O O O Hf O O O O Lu Lu Li Lu O O Li Lu O Li O O O Li O O", "tags": "0001010110010101001110110111000101111000000100001001010101111010110001011212121111122222121211121222222211212221121212112122121111212212112221111111111111111111", "positions_angstrom": [[7.743, 0.365, 5.45], [9.655, 6.299, 8.069], [7.18, 1.645, 6.325], [8.607, 5.752, 10.939], [1.966, 5.513, 5.652], [2.945, 3.903, 9.669], [10.245, 7.582, 7.284], [1.834, 9.195, 10.189], [1.861, 1.919, 11.007], [6.762, 8.245, 5.256], [7.498, 1.3, 7.903], [0.639, 10.266, 10.502], [8.402, 5.485, 7.418], [4.74, 7.109, 12.063], [0.429, 5.288, 7.99], [6.69, 2.387, 15.816], [3.124, 0.401, 6.676], [3.268, 7.054, 7.414], [2.75, 3.814, 13.956], [3.648, 3.536, 11.103], [7.052, 6.229, 11.144], [9.973, 4.476, 5.699], [5.432, 6.101, 10.981], [9.001, 10.479, 13.827], [5.882, 6.712, 7.243], [10.22, 1.078, 13.744], [5.363, 7.632, 14.587], [6.905, 9.944, 9.981], [1.796, 0.036, 7.546], [5.55, 1.588, 6.126], [4.544, 6.226, 8.001], [7.404, 9.325, 16.586], [3.195, 3.532, 8.093], [9.152, 6.461, 9.584], [8.998, 2.583, 11.398], [5.27, 2.344, 16.652], [5.132, 5.676, 17.323], [1.057, 1.199, 8.441], [6.973, 10.341, 8.452], [4.412, 6.795, 5.116], [4.245, 4.676, 7.619], [9.366, 8.758, 5.264], [4.045, 2.17, 8.202], [1.116, 7.847, 10.782], [7.913, 9.271, 5.845], [8.308, 4.665, 6.021], [7.144, 5.593, 5.217], [2.264, 9.379, 8.592], [9.978, 2.291, 12.68], [2.872, 6.86, 5.837], [5.365, 10.351, 8.094], [4.824, 6.596, 9.554], [7.734, 9.245, 7.493], [4.386, 2.147, 11.487], [6.051, 6.814, 5.631], [9.814, 2.06, 10.101], [7.751, 3.126, 5.995], [4.674, 8.249, 13.207], [7.649, 1.759, 11.642], [0.526, 7.872, 13.398], [1.988, 10.343, 16.522], [1.903, 3.441, 7.081], [9.718, 6.256, 12.029], [0.908, 4.65, 6.558], [8.619, 4.143, 11.106], [10.381, 7.807, 11.91], [0.64, 10.018, 6.575], [0.274, 8.526, 6.084], [4.538, 0.976, 7.244], [0.75, 1.325, 10.03], [1.712, 7.989, 5.446], [5.842, 9.462, 12.996], [3.296, 9.036, 13.543], [2.197, 5.88, 21.062], [8.858, 2.57, 18.802], [10.17, 2.385, 20.856], [10.442, 2.415, 17.832], [2.198, 9.381, 21.065], [5.2, 2.294, 18.751], [4.113, 5.579, 18.953], [1.135, 0.276, 13.554], [0.044, 5.993, 18.608], [2.177, 7.328, 15.585], [3.663, 9.379, 22.463], [6.328, 0.636, 21.361], [7.443, 2.388, 21.064], [4.915, 5.886, 20.879], [6.328, 7.634, 21.361], [6.516, 0.806, 19.214], [4.958, 0.633, 22.836], [8.826, 7.216, 18.551], [7.774, 4.136, 22.88], [2.156, 5.478, 16.182], [0.984, 4.246, 19.338], [8.846, 4.518, 18.741], [7.44, 9.386, 21.066], [6.685, 3.629, 14.845], [3.663, 2.379, 22.463], [8.92, 2.385, 22.444], [10.212, 7.635, 22.81], [7.772, 0.638, 22.878], [10.169, 5.884, 20.856], [3.662, 5.88, 22.461], [4.915, 9.385, 20.88], [6.273, 7.457, 19.196], [7.291, 5.862, 18.259], [2.515, 7.629, 22.879], [3.618, 3.715, 19.061], [2.515, 4.13, 22.879], [4.959, 7.631, 22.836], [1.083, 0.63, 21.344], [3.54, 1.313, 18.242], [1.845, 2.552, 18.644], [1.083, 4.13, 21.341], [2.436, 6.053, 18.106], [2.515, 0.629, 22.884], [8.888, 0.286, 16.08], [8.92, 5.884, 22.443], [3.308, 1.362, 16.196], [3.745, 4.772, 14.848], [10.214, 4.131, 22.812], [6.248, 4.093, 19.197], [10.211, 0.634, 22.811], [4.959, 4.133, 22.837], [2.243, 3.092, 16.736], [4.916, 2.386, 20.88], [6.975, 0.945, 15.062], [10.32, 9.308, 16.083], [6.079, 9.565, 15.164], [1.226, 0.639, 19.241], [2.198, 2.378, 21.065], [1.487, 8.961, 14.792], [1.083, 7.631, 21.341], [8.919, 9.384, 22.444], [0.668, 9.638, 18.052], [7.442, 5.885, 21.064], [0.873, 7.885, 19.03], [9.278, 10.487, 18.135], [7.773, 7.634, 22.878], [6.328, 4.135, 21.362], [10.168, 9.384, 20.856], [3.102, 2.214, 14.236], [7.858, 2.193, 17.008], [4.523, 10.313, 15.818], [5.808, 5.53, 15.33], [2.971, 0.719, 12.352], [4.775, 9.532, 9.824], [7.654, 9.098, 18.735], [3.222, 9.618, 10.907], [9.141, 8.733, 11.603], [0.271, 3.304, 16.057], [7.684, 10.121, 11.945], [2.802, 4.122, 12.363], [6.118, 2.814, 11.765], [5.045, 4.54, 11.171], [0.254, 5.398, 16.739], [10.13, 1.689, 15.249], [0.226, 5.726, 13.65], [1.312, 4.381, 14.488], [7.525, 5.961, 16.383]]}, "structure_after_r2SCAN": {"cell_angstrom": [10.5, 10.5, 28.0], "elements": "O Si Si Si O O O Si O O O O O O O Si O O Si Si O O Si O O Si O O Si O Si O Si O Si O O O Si O O O O O Si Si O O O Si O O O O Si O O Si O O O O O Si O Si O Si Si Si O O O O Hf O O O Hf Hf O Hf O Hf Hf O O Hf O O O O Hf O O O O Hf Hf O O O Hf O O Hf O O O O Hf O Hf Hf O O Hf Hf Hf O O O O O O O O O Hf O O Hf Hf Hf Hf O O O O Hf O O O O Lu Lu Li Lu O O Li Lu O Li O O O Li O O", "tags": "0001010110010101001110110111000101111000000100001001010101111010110001011212121111122222121211121222222211212221121212112122121111212212112221111111111111111111", "positions_angstrom": [[7.743, 0.365, 5.45], [9.655, 6.299, 8.069], [7.18, 1.645, 6.325], [8.6, 5.89, 10.935], [1.966, 5.513, 5.652], [2.964, 3.97, 9.651], [10.245, 7.582, 7.284], [1.848, 9.272, 10.202], [1.839, 2.015, 10.975], [6.762, 8.245, 5.256], [7.498, 1.3, 7.903], [0.644, 10.337, 10.51], [8.402, 5.485, 7.418], [4.753, 7.324, 12.03], [0.429, 5.288, 7.99], [6.651, 2.682, 15.721], [3.124, 0.401, 6.676], [3.268, 7.054, 7.414], [2.678, 4.059, 13.903], [3.652, 3.697, 11.108], [7.046, 6.373, 11.135], [9.973, 4.476, 5.699], [5.426, 6.257, 10.988], [8.976, 10.712, 13.776], [5.882, 6.712, 7.243], [10.2, 1.308, 13.701], [5.322, 7.897, 14.542], [6.902, 9.99, 9.988], [1.796, 0.036, 7.546], [5.55, 1.588, 6.126], [4.544, 6.226, 8.001], [7.345, 9.643, 16.542], [3.195, 3.532, 8.093], [9.164, 6.547, 9.568], [8.988, 2.725, 11.327], [5.236, 2.674, 16.571], [5.052, 6.01, 17.237], [1.057, 1.199, 8.441], [6.973, 10.341, 8.452], [4.412, 6.795, 5.116], [4.245, 4.676, 7.619], [9.366, 8.758, 5.264], [4.045, 2.17, 8.202], [1.129, 7.936, 10.83], [7.913, 9.271, 5.845], [8.308, 4.665, 6.021], [7.144, 5.593, 5.217], [2.264, 9.379, 8.592], [9.964, 2.498, 12.619], [2.872, 6.86, 5.837], [5.365, 10.351, 8.094], [4.814, 6.656, 9.539], [7.734, 9.245, 7.493], [4.384, 2.314, 11.512], [6.051, 6.814, 5.631], [9.806, 2.143, 10.056], [7.751, 3.126, 5.995], [4.637, 8.491, 13.158], [7.637, 1.903, 11.576], [0.458, 8.075, 13.42], [1.966, 10.634, 16.488], [1.903, 3.441, 7.081], [9.679, 6.403, 12.048], [0.908, 4.65, 6.558], [8.608, 4.28, 11.038], [10.361, 7.948, 11.917], [0.64, 10.018, 6.575], [0.274, 8.526, 6.084], [4.538, 0.976, 7.244], [0.738, 1.389, 10.018], [1.712, 7.989, 5.446], [5.782, 9.716, 12.937], [3.257, 9.27, 13.509], [2.138, 6.272, 20.991], [8.79, 2.925, 18.723], [10.111, 2.776, 20.784], [10.389, 2.784, 17.778], [2.139, 9.772, 20.994], [5.152, 2.694, 18.677], [4.05, 5.982, 18.88], [1.109, 0.499, 13.526], [0.006, 6.349, 18.52], [2.185, 7.607, 15.539], [3.605, 9.771, 22.391], [6.269, 1.028, 21.289], [7.384, 2.779, 20.992], [4.857, 6.277, 20.807], [6.269, 8.026, 21.29], [6.495, 1.214, 19.143], [4.9, 1.025, 22.764], [8.778, 7.576, 18.466], [7.715, 4.528, 22.808], [2.13, 5.752, 16.131], [0.929, 4.62, 19.269], [8.794, 4.876, 18.656], [7.382, 9.777, 20.994], [6.641, 3.912, 14.726], [3.605, 2.77, 22.391], [8.862, 2.776, 22.372], [10.154, 8.026, 22.739], [7.713, 1.029, 22.807], [10.11, 6.275, 20.784], [3.604, 6.271, 22.389], [4.856, 9.776, 20.808], [6.215, 7.832, 19.115], [7.249, 6.225, 18.18], [2.457, 8.02, 22.807], [3.578, 4.11, 18.988], [2.457, 4.521, 22.807], [4.9, 8.022, 22.764], [1.025, 1.021, 21.272], [3.501, 1.685, 18.202], [1.792, 2.93, 18.584], [1.025, 4.521, 21.269], [2.359, 6.389, 18.035], [2.456, 1.02, 22.812], [8.837, 0.58, 16.031], [8.862, 6.275, 22.372], [3.265, 1.658, 16.168], [3.687, 5.036, 14.764], [10.155, 4.523, 22.74], [6.203, 4.478, 19.124], [10.152, 1.026, 22.74], [4.9, 4.524, 22.765], [2.211, 3.424, 16.679], [4.858, 2.778, 20.808], [6.916, 1.229, 14.981], [10.284, 9.597, 16.06], [6.021, 9.847, 15.12], [1.183, 1.009, 19.173], [2.139, 2.77, 20.993], [1.433, 9.21, 14.772], [1.024, 8.022, 21.269], [8.86, 9.775, 22.372], [0.638, 9.996, 18.006], [7.384, 6.276, 20.992], [0.838, 8.247, 18.979], [9.234, 10.85, 18.067], [7.715, 8.025, 22.806], [6.269, 4.527, 21.29], [10.11, 9.776, 20.784], [3.034, 2.464, 14.203], [7.826, 2.53, 16.902], [4.482, 10.62, 15.762], [5.75, 5.807, 15.258], [2.966, 0.887, 12.352], [4.82, 9.647, 9.887], [7.612, 9.464, 18.69], [3.23, 9.754, 10.892], [9.12, 8.859, 11.559], [0.204, 3.606, 15.976], [7.687, 10.276, 11.947], [2.735, 4.302, 12.301], [6.117, 2.972, 11.799], [5.033, 4.704, 11.229], [0.212, 5.731, 16.651], [10.103, 1.946, 15.192], [0.06, 5.983, 13.78], [1.251, 4.641, 14.438], [7.474, 6.267, 16.301]]}, "run_times": ["melt and quench of 2 cells with the learned potential PET-MAD, 64 runs (160 atoms): 1,886 to 5,383 s each on 4 vCPUs (AMD EPYC, Intel Xeon).", "r²SCAN relaxation, 128 runs (160 atoms): 102 to 1,441 s each on 16 vCPUs (AMD EPYC, Intel Xeon).", "HSE06 single point, 4 runs (160 atoms): 375 to 519 s each on 16 vCPUs (AMD EPYC)."]}